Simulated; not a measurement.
{"formula": "TiPN3", "space_group": "C2/c", "property": "electronic permittivity and Born charges", "method": {"name": "HSE06 perturbation theory, with the ions held, on the structure from r²SCAN", "program": "dft", "known_error": "In our tests of HSE06 on 19 crystals without moments, the electronic permittivity was typically 2% from the measured one, and at worst 35% too low."}, "notes": ["The indices and the reflectance, at normal incidence, hold well below the gap and above the vibrations, and the polarisability is by Clausius and Mossotti's relation. A single permittivity is a mean over directions, and the single index and the reflectance follow from the mean electronic permittivity. The principal indices are listed lowest first, and the birefringence is their spread.", "Tensors have x along a and y in the plane of a and b, and a Born tensor is that of the atom at its site's listed position, with a row for each direction of the field. An element's sites are numbered in the structure's order."], "caution": "Some of these results are doubtful; see the notes after them.", "structure": {"cell": {"a": 9.349, "b": 8.65, "c": 4.965, "beta": 101.72}, "sites": [["Ti", "4e", 0, 0.104, 0.25], ["Ti", "4e", 0, 0.7156, 0.25], ["P", "8f", 0.2004, 0.413, 0.2936], ["N", "8f", 0.12, 0.0953, 0.6386], ["N", "8f", 0.1197, 0.2656, 0.1309], ["N", "8f", 0.1455, 0.4355, 0.5913]], "relaxed_in": "r²SCAN", "starting_structure": "a calculated one from the Materials Project"}, "values": {"electronic_permittivity": 8.03, "refractive_index": 2.83, "principal_refractive_indices": [2.697, 2.796, 3.002], "birefringence": 0.306, "reflectance_below_the_gap": 0.229, "electronic_polarisability_Å3_per_formula_unit": 8.22, "electronic_permittivity_tensor": [[7.28, 0, 0.12], [0, 7.82, 0], [0.12, 0, 9.0]], "born_charges_e": [{"site": "Ti1", "mean": 5.78, "tensor": [[4.24, 0, -0.21], [0, 6.25, 0], [-1.2, 0, 6.85]]}, {"site": "Ti2", "mean": 6.04, "tensor": [[4.68, 0, -0.61], [0, 5.85, 0], [0.34, 0, 7.59]]}, {"site": "P", "mean": 4.72, "tensor": [[5.47, 0.72, 0.76], [0.16, 4.2, 0.07], [0.8, 0.62, 4.48]]}, {"site": "N1", "mean": -3.77, "tensor": [[-4.27, 0.22, -0.53], [0.18, -3.3, 0.31], [-0.29, -0.11, -3.73]]}, {"site": "N2", "mean": -3.66, "tensor": [[-2.66, -1.48, -0.44], [-1.38, -3.79, 0.06], [-0.66, 0.12, -4.53]]}, {"site": "N3", "mean": -3.2, "tensor": [[-3.01, -0.42, 0.63], [-0.69, -3.16, -0.49], [0.57, -0.42, -3.43]]}]}, "ground_state": {"method": "r²SCAN", "program": "dft", "energy_above_hull_meV_per_atom": 76, "magnetic_order": "none"}, "notes_on_the_results": {"notes": ["Where the gap without exact exchange is narrow or closed, as it is here, HSE06's electronic permittivity can be far off.", "The structure's stability wasn't tested in HSE06. In r²SCAN a vibration at Γ is imaginary, at 66i cm⁻¹.", "The remaining notes are on the crystal's structure and ground state.", "Started from a learned potential's guess instead, DFT relaxes the crystal into another form, with space group C2/c and 10.47 Å³ per atom, which is 76 meV per atom lower.", "The crystal lies 76 meV per atom above another structure of this formula, one from our own calculations in space group C2/c too but with its atoms arranged differently.", "At its size, the gap in r²SCAN is typically 20 to 40% too narrow, by our tests, and can be under half the real one."]}, "run_times": {"this_property": ["HSE06 single point (20 atoms, 48 k-points): 14 s on 16 vCPUs (AMD EPYC).", "HSE06 DFPT permittivity and Born charges with their ground state (20 atoms, 48 k-points, further k-points of its own for the field's response): 99 s on 16 vCPUs (AMD EPYC).", "Together these used 30 vCPU-minutes."]}}